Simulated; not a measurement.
{"formula": "CeTe", "space_group": "Fm-3m", "property": "plasma frequency and Fermi velocity", "method": {"name": "r²SCAN+rVV10", "program": "The DFT code and BoltzTraP2 26.3.1", "known_error": "In our tests on 28 metals, its plasma frequencies missed the measured ones by 13% in the median and were mostly too high, most of all in the magnets Fe and FeSn, at 1.7 and 2.6 times the measured."}, "notes": ["BoltzTraP2 interpolated the bands from 288 irreducible k-points. The sums over the Fermi surface are at 300 K, without spin–orbit coupling, averaged over magnetic domains. The plasma frequency is Drude's, unscreened. All electrons are taken to have one mean free path λ, which isn't calculated. Correlations that make electrons heavier are left out.", "These are the figures of the magnetic order that is given, and can change much with that order.", "Where Ce's 4f states lie at the Fermi level, their correlation can make the real velocity and plasma frequency far lower.", "The remaining notes are on the crystal's structure and ground state.", "r²SCAN leaves the 4f electron of trivalent Ce at the Fermi level, which can make an insulator a metal. A partly filled 4f shell has several states in r²SCAN, and a calculation can end in one that is up to 0.1 eV per atom above the lowest.", "r²SCAN+rVV10 can give a metal moments that are too large, or that the real one lacks, and can choose the wrong order."], "caution": "The crystal's structure or ground state is in some doubt; see the notes after the results.", "structure": {"cell": {"a": 6.407}, "sites": [["Ce", "4a", 0, 0, 0], ["Te", "4b", 0.5, 0.5, 0.5]], "relaxed_in": "r²SCAN+rVV10", "starting_structure": "a measured one from the Crystallography Open Database"}, "values": {"plasma_frequency_eV": 4.17, "rms_fermi_velocity_1e5_m_per_s": 4.72, "resistivity_times_mean_free_path_1e-16_ohm_m2": 15.0, "spin_polarisation_of_current_percent": -25}, "ground_state": {"method": "r²SCAN+rVV10", "program": "dft", "energy_above_hull_meV_per_atom": 0, "magnetic_order": "ferromagnetic"}, "notes_on_the_results": {"notes": ["The mean plasma frequency is 2.56 eV for the majority spin and 3.29 eV for the minority spin, which add in squares. In these sums the two spins have 0.72 and 0.26 states per eV and atom, with root-mean-square velocities of 3.39 and 7.19 × 10⁵ m/s. With one relaxation time, the current's spin polarisation is 25%, in favour of the minority spin.", "The remaining notes are on the crystal's structure and ground state.", "A distortion to a lower symmetry strains the crystal by up to 0.3%, which is averaged out in the structure that is given.", "Spin–orbit coupling takes the ground state's density of states at the Fermi level from 1.01 to 1.99 per eV per atom. So large a change may come from a sharp peak, and is then unreliable."]}, "run_times": {"this_property": ["r²SCAN+rVV10 single point with band energies (2 atoms, 15×15×15 k-mesh, bands at 102 k-points, spin-polarised): 64 s on 4 vCPUs (AMD EPYC).", "r²SCAN+rVV10 single point with band energies, 2 runs (2 atoms, 15×15×15 k-mesh, spin-polarised): 26 s (bands at 288 k-points) and 27 s (bands at 320 k-points) on 16 vCPUs (AMD EPYC).", "BoltzTraP2, band interpolation and Boltzmann transport, 2 runs (2 atoms, 7 bands): 18 s (102 irreducible k-points) and 20 s (288 irreducible k-points) on 4 vCPUs (AMD EPYC).", "Together these used 21 vCPU-minutes."]}}